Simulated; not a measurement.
{"series": "OC(O)CC(O)O*, on the clean faces of conductors", "what_changes": "the face", "about": "These values are gathered from the members' own records, and the series may have further members that aren't given here. A pair of members is compared in the methods that have both. The methods disagree on it if two put it in opposite orders, each by more than any stated margin, and it's otherwise too close to tell if one is within that margin. Signs are counted likewise. A percentage is null where the mean size is within the margin. Agreement between methods doesn't show that they're right.", "quantities": [{"quantity": "the energy of 4 H2O(g) + 3 CH4(g) → OC(O)CC(O)O* + 10 H2(g), in eV", "methods_and_checks": ["Plane-wave PAW DFT. rev-vdW-DF2 made the structures and vibrations, from starts that learned potentials proposed, and r²SCAN+rVV10, optB88-vdW and RPBE are single points on those structures. optB88-vdW is close kin to rev-vdW-DF2, so their agreement shows little, and RPBE has no dispersion, so it binds large fragments too weakly. A star marks what is adsorbed. Each fragment is alone in its cell on a clean face, where a film that grows is crowded and rough. Energies are electronic, with no zero-point energy unless they say so. Against 9 binding energies of H, O and small molecules on Ru, Rh and Ir, derived from measurements, the mean absolute error was 0.33 eV (29% of the mean size) in rev-vdW-DF2, 0.49 (43%) in r²SCAN+rVV10, 0.33 (29%) in optB88-vdW and 0.29 (25%) in RPBE. In rev-vdW-DF2, all of them were too strong. RPBE's error is mostly that of NH₃ and two alkanes, which it binds too weakly or not at all. In rev-vdW-DF2, 7 differences between them of over 0.2 eV (0.61 on average) were 25% off, and 100% had the right sign. So rev-vdW-DF2 missed our pass mark (0.2 eV and 25%, with differences under 50% off and 85% right in sign). Trends between faces are barely tested. No measured case had a halogen, a precursor or a large ligand, or was on Mo or a compound. No measured case had B, Si, P, a bare cluster or a C–C scission, and the error in an energy of formation grows with each atom."], "members": [{"member": "Ir(100)", "rev-vdW-DF2": 4.46, "r²SCAN+rVV10": 4.86, "optB88-vdW": 4.27, "RPBE": 6.43}, {"member": "Pt(111)", "rev-vdW-DF2": 6.63, "r²SCAN+rVV10": 7.12, "optB88-vdW": 6.45, "RPBE": 8.41}], "agreement": {"margin": 0.05, "all methods but RPBE": {"on_each_member's_sign": {"agree": 2, "disagree": 0}, "on_each_pair's_order": {"agree": 1, "disagree": 0}}, "all methods": {"on_each_member's_sign": {"agree": 2, "disagree": 0}, "on_each_pair's_order": {"agree": 1, "disagree": 0}}, "r²SCAN+rVV10 against rev-vdW-DF2": {"on_each_member's_sign": {"agree": 2, "disagree": 0}, "on_each_pair's_order": {"agree": 1, "disagree": 0}, "mean_difference": 0.445, "mean_absolute_difference_as_percent_of_the_mean_size": 8.0, "mean_absolute_difference_in_changes_between_members_as_percent_of_their_mean_size": 4.1}, "optB88-vdW against rev-vdW-DF2": {"on_each_member's_sign": {"agree": 2, "disagree": 0}, "on_each_pair's_order": {"agree": 1, "disagree": 0}, "mean_difference": -0.185, "mean_absolute_difference_as_percent_of_the_mean_size": 3.3, "mean_absolute_difference_in_changes_between_members_as_percent_of_their_mean_size": 0.5}, "RPBE against rev-vdW-DF2": {"on_each_member's_sign": {"agree": 2, "disagree": 0}, "on_each_pair's_order": {"agree": 1, "disagree": 0}, "mean_difference": 1.88, "mean_absolute_difference_as_percent_of_the_mean_size": 33.8, "mean_absolute_difference_in_changes_between_members_as_percent_of_their_mean_size": 8.8}}}]}